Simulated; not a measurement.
{"formula": "Cs3Sb2I9", "space_group": "P-3m1", "property": "the gap, split-off energies, and Rashba and valley splittings of an insulator", "method": {"name": "a study of the band edges with spin–orbit coupling, starting from the crystal as relaxed in r²SCAN+rVV10", "program": "dft", "settings": {"functional": "r2SCAN"}, "run_in": "r²SCAN with spin–orbit coupling", "as_run": ["The DFT code calculated the crystal again in r²SCAN with spin–orbit coupling, self-consistently and with no atom moved."], "in_general": "The DFT code finds the band edges self-consistently with spin–orbit coupling, on the ground state's structure. A Rashba or other linear coefficient is half the slope at which the spins' branches part, from where time reversal joins them. In r²SCAN, split-off energies lie typically 5% under the measurements in Carrier and Wei (arXiv:cond-mat/0403409). One giant Rashba splitting matches Sakano's photoemission (arXiv:1205.3005). The gaps are too narrow. The DFT code gives the levels and spins. Our own scripts take their differences and slopes, and take the crystal field out of a split-off energy by Hopfield's model."}, "notes": ["The DFT code calculated the crystal again in r²SCAN with spin–orbit coupling, self-consistently and with no atom moved.", "The crystal has an inversion, which with time reversal keeps every level twofold, so no band's spins are split."], "values": {"band_gap_with_spin–orbit_coupling_in_r²SCAN_in_eV": 1.41, "split-off_energy_of_the_valence_edge_in_r²SCAN_in_eV": null, "spin_splitting_at_the_valence_edge_in_r²SCAN_in_meV": 0, "linear_coefficient_of_the_valence_edge's_spin_splitting_in_r²SCAN_in_eV_Å": 0, "share_of_Rashba's_pattern_in_the_valence_edge's_spins_in_r²SCAN_in_%": 0, "share_of_the_valence_edge's_spins_on_one_axis_in_r²SCAN_in_%": null, "overall_share_of_the_valence_edge's_spins_on_one_axis_in_r²SCAN_in_%": null, "split-off_energy_of_the_conduction_edge_in_r²SCAN_in_eV": null, "spin_splitting_at_the_conduction_edge_in_r²SCAN_in_meV": 0, "linear_coefficient_of_the_conduction_edge's_spin_splitting_in_r²SCAN_in_eV_Å": 0, "share_of_Rashba's_pattern_in_the_conduction_edge's_spins_in_r²SCAN_in_%": 0, "share_of_the_conduction_edge's_spins_on_one_axis_in_r²SCAN_in_%": null, "overall_share_of_the_conduction_edge's_spins_on_one_axis_in_r²SCAN_in_%": null, "valley_splitting_of_the_valence_edge_in_r²SCAN_in_meV": 0}, "structure": {"cell": {"a": 8.39, "c": 10.364}, "sites": [["Cs", "1a", 0, 0, 0], ["Cs", "2d", "1/3", "2/3", 0.3294], ["Sb", "2d", "1/3", "2/3", 0.8105], ["I", "3e", 0.5, 0, 0], ["I", "6i", 0.1656, 0.8344, 0.6614]], "relaxed_in": "r²SCAN+rVV10", "starting_structure": "a measured one from the Crystallography Open Database"}, "notes_on_the_results": {"notes": ["Band gap with the coupling: 1.41 eV, indirect, from a point near k = (0.1, 0.08, 0) to Γ, against 1.55 eV without it. At the conduction edge's k-point the direct gap is only 24 meV wider. Here k is in the reciprocal axes of the conventional cell.", "Without the coupling, neither edge is a threefold level that lies clear of the other bands, so no split-off energy is given."]}, "run_times": {"this_calculation": ["r²SCAN single point, 2 runs (14 atoms): 10 s (18 k-points) and 1.7 min (100 k-points) on 4 vCPUs.", "r²SCAN single point with band energies (14 atoms, 18 k-points, bands at 35 k-points): 10 s on 16 vCPUs (AMD EPYC).", "r²SCAN single point with band energies, 2 runs (14 atoms, 18 k-points): 93 s (bands at 21 k-points) and 1.8 min (bands at 23 k-points) on 4 vCPUs (Intel Xeon).", "r²SCAN+SOC single point with band energies (14 atoms, 18 k-points, with a search for the band edges over many further k-points): 60 s on 16 vCPUs (Intel Xeon).", "Together these used 40 vCPU-minutes."]}}